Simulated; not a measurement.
{"formula": "BaCaMgZn", "space_group": "F-43m", "property": "Bader charges", "method": {"name": "r²SCAN, with Bader's analysis of the density", "program": "our DFT code", "known_error": "In our tests on over 100 crystals, our DFT code's and VASP's mean charges of an element differed by 0.01 e in the median, and by about 0.3 e at most, in perchlorates, where our DFT code's match a calculation with all the electrons."}, "notes": ["A Bader charge is not an oxidation state: in a salt it's usually smaller, and in an alloy it also counts how the atoms share the space.", "Our own script averages the atoms' charges, and gives any maximum of the density on a bond between two like atoms of a non-metal or metalloid to those atoms.", "Electrons between the atoms, as in an electride, count as an atom's unless the density has a maximum there."], "structure": {"cell": {"a": 8.055}, "sites": [["Ba", "4a", 0, 0, 0], ["Ca", "4b", 0.5, 0.5, 0.5], ["Mg", "4c", 0.25, 0.25, 0.25], ["Zn", "4d", 0.75, 0.75, 0.75]], "relaxed_in": "r²SCAN", "starting_structure": "a calculated one from the Alexandria database"}, "values": {"mean_charges_e": {"Ba": 0.89, "Ca": 1.23, "Mg": -0.79, "Zn": -1.33}, "mean_basin_volumes_Å3": {"Ba": 32.0, "Ca": 19.0, "Mg": 38.8, "Zn": 40.9}}, "ground_state": {"method": "r²SCAN", "program": "our DFT code", "energy_above_hull_meV_per_atom": 107, "magnetic_order": "none"}, "run_times": {"this_property": ["Our DFT code, r²SCAN single point with Bader charges (4 atoms, 12×12×12 k-mesh): 19 s on 4 vCPUs (Intel Xeon)."]}}